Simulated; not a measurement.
{"formula": "HfCu6Zn5", "space_group": "Cmmm", "property": "Bader charges", "method": {"name": "r²SCAN, with Bader's analysis of the density", "program": "our DFT code", "known_error": "In our tests on over 100 crystals, our DFT code's and VASP's mean charges of an element differed by 0.01 e in the median, and by about 0.3 e at most, in perchlorates, where our DFT code's match a calculation with all the electrons."}, "notes": ["Sites are numbered by element in the order of the structure's list, and are given only where an element's atoms differ by 0.05 e or more.", "A Bader charge is not an oxidation state: in a salt it's usually smaller, and in an alloy it also counts how the atoms share the space.", "Our own script averages the atoms' charges, and gives any maximum of the density on a bond between two like atoms of a non-metal or metalloid to those atoms.", "Electrons between the atoms, as in an electride, count as an atom's unless the density has a maximum there.", "The values leave out spin–orbit coupling."], "structure": {"cell": {"a": 4.25, "b": 12.618, "c": 5.908}, "sites": [["Hf", "2a", 0, 0, 0], ["Cu", "4l", 0, 0.5, 0.2625], ["Cu", "8n", 0, 0.1742, 0.262], ["Zn", "2d", 0, 0, 0.5], ["Zn", "4i", 0, 0.3344, 0], ["Zn", "4j", 0, 0.3395, 0.5]], "relaxed_in": "r²SCAN", "starting_structure": "a calculated one from the Alexandria database"}, "values": {"mean_charges_e": {"Hf": 1.49, "Cu": -0.34, "Zn": 0.11}, "charges_of_unlike_sites_e": {"Cu1": -0.45, "Cu2": -0.29, "Zn1": -0.03, "Zn2": 0.09, "Zn3": 0.21}, "mean_basin_volumes_Å3": {"Hf": 13.5, "Cu": 13.5, "Zn": 12.8}}, "ground_state": {"method": "r²SCAN", "program": "our DFT code", "energy_above_hull_meV_per_atom": 65, "magnetic_order": "none"}, "notes_on_the_results": {"notes": ["The remaining notes are on the crystal's structure and ground state.", "The crystal's relaxation began in space group P2/m with 12 atoms in the primitive cell, and ended within 0.03 Å of the higher symmetry of space group Cmmm."]}, "run_times": {"this_property": ["Our DFT code, r²SCAN single point with Bader charges (12 atoms, 540 k-points): 42 s on 16 vCPUs (Intel Xeon)."]}}